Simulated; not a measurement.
{"formula": "K3PtF7", "space_group": "P4/mbm", "property": "Bader charges", "method": {"name": "r²SCAN, with Bader's analysis of the density", "program": "our DFT code", "known_error": "In our tests on over 100 crystals, our DFT code's and VASP's mean charges of an element differed by 0.01 e in the median, and by about 0.3 e at most, in perchlorates, where our DFT code's match a calculation with all the electrons."}, "notes": ["Sites are numbered by element in the order of the structure's list, and are given only where an element's atoms differ by 0.05 e or more.", "A Bader charge is not an oxidation state: in a salt it's usually smaller, and in an alloy it also counts how the atoms share the space.", "Our own script averages the atoms' charges, and gives any maximum of the density on a bond between two like atoms of a non-metal or metalloid to those atoms.", "The values leave out spin–orbit coupling.", "The remaining notes are on the crystal's structure and ground state.", "In our tests on compounds of Rh, Ir, Pd, Pt or Au with oxygen or a halogen, the gap in r²SCAN was typically 30 to 50% narrower than HSE06's, which may itself be too wide.", "With spin–orbit coupling a gap in r²SCAN is usually too narrow, so it needn't be nearer the real one than the gap without."], "structure": {"cell": {"a": 7.841, "c": 5.754}, "sites": [["K", "2a", 0, 0, 0], ["K", "4h", 0.1866, 0.6866, 0.5], ["Pt", "2d", 0, 0.5, 0], ["F", "2b", 0, 0, 0.5], ["F", "4g", 0.1749, 0.6749, 0], ["F", "8k", 0.3824, 0.8824, 0.2493]], "relaxed_in": "r²SCAN", "starting_structure": "a calculated one from the Alexandria database"}, "values": {"mean_charges_e": {"K": 0.91, "Pt": 2.0, "F": -0.67}, "charges_of_unlike_sites_e": {"F1": -0.89, "F2": -0.64, "F3": -0.64}, "mean_basin_volumes_Å3": {"K": 19.5, "Pt": 12.1, "F": 15.2}}, "ground_state": {"method": "r²SCAN", "program": "our DFT code", "energy_above_hull_meV_per_atom": 22, "magnetic_order": "none"}, "run_times": {"this_property": ["Our DFT code, r²SCAN single point with Bader charges (22 atoms, 175 k-points): 44 s on 4 vCPUs (Intel Xeon)."]}}